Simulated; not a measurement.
{"series": "A free film of tetragonal (P4₂/nmc) HfO2 with (100) faces, 8 layers of cations thick, bare", "what_changes": "the strain", "about": "These values are gathered from the members' own records, and the series may have further members that aren't given here. A pair of members is compared in the methods that have both. The methods disagree on it if two put it in opposite orders, each by more than any stated margin, and it's otherwise too close to tell if one is within that margin. Signs are counted likewise. A percentage is null where the mean size is within the margin. Agreement between methods doesn't show that they're right.", "quantities": [{"quantity": "the film's energy over the compound's usual crystal, in meV per cation", "methods_and_checks": ["Single points, in VASP unless another code is named, on r²SCAN+rVV10 structures that the learned potential PET-MAD searched, at 0 K with static nuclei. One-shot HSE06 is HSE06's energy and levels on r²SCAN+rVV10's orbitals, without self-consistency. r²SCAN+rVV10's bare surface energies, as means over Wulff shapes, against 17 measured on oxides, nearly all by calorimetry on powders: 28% off on average (our mark is 25%), and 7 are too large in size; the changes between them are 79% off (mark 50%), and 37 of 49 go the right way. This missed our marks. The measurements disagree too: monoclinic ZrO2 has 3.45 J/m² by its heat of solution (Radha et al., 2009), and 1.93 by that of adsorbing water (Drazin and Castro, 2015). r²SCAN+rVV10's shifts of the outer atoms, against 18 from diffraction on TiO2, Al2O3, MgO and ZnO: 64% off on average (our mark is 40%), and 12 are too large in size; 16 of 18 have the right sign. This missed our marks. A search with twice the effort, from another seed, found a lower form, by over 0.02 J/m², in 0 of 40 bare films that keep their phase. The largest gain was 0.00 J/m², or 0% of their mean surface energy. The records give the forms so found, but a film with no such start may have missed as much."], "members": [{"member": "at -3% biaxial strain", "note": "It has left its phase, as it was cut.", "r²SCAN+rVV10": 606.5, "r²SCAN": 538.0, "PBEsol": 512.1, "LDA": 581.4, "one-shot HSE06": 495.1, "HSE06": 493.2}, {"member": "at -1.5% biaxial strain", "note": "It has left its phase, as it was cut.", "r²SCAN+rVV10": 601.7, "r²SCAN": 543.6, "PBEsol": 491.3, "LDA": 528.6, "one-shot HSE06": 501.1, "HSE06": 498.4}, {"member": "at its crystal's own lattice", "note": "It has left its phase, as it was cut.", "r²SCAN+rVV10": 598.8, "r²SCAN": 533.5, "PBEsol": 487.6, "LDA": 542.7, "one-shot HSE06": 492.9, "HSE06": 490.1}, {"member": "at +1.5% biaxial strain", "note": "It has left its phase, as it was cut.", "r²SCAN+rVV10": 626.0, "r²SCAN": 553.0, "PBEsol": 511.6, "LDA": 585.1, "one-shot HSE06": 513.1, "HSE06": 510.1}, {"member": "at +3% biaxial strain", "note": "It has left its phase, as it was cut.", "r²SCAN+rVV10": 678.3, "r²SCAN": 598.0, "PBEsol": 559.7, "LDA": 649.9, "one-shot HSE06": 559.3, "HSE06": 556.1}, {"member": "with its lattice free", "note": "It has left its phase, as it was cut. DFT relaxed no start in that phase.", "r²SCAN+rVV10": 456.8, "r²SCAN": 393.4, "PBEsol": 350.6, "LDA": 401.1, "one-shot HSE06": 353.3, "HSE06": 351.4}], "agreement": {"margin": 3.0, "all methods": {"on_each_member's_sign": {"agree": 6, "disagree": 0}, "on_each_pair's_order": {"agree": 11, "disagree": 2, "too_close_to_tell": 2}}, "r²SCAN against r²SCAN+rVV10": {"on_each_member's_sign": {"agree": 6, "disagree": 0}, "on_each_pair's_order": {"agree": 13, "disagree": 1, "too_close_to_tell": 1}, "mean_difference": -68.1, "mean_absolute_difference_as_percent_of_the_mean_size": 11.5, "mean_absolute_difference_in_changes_between_members_as_percent_of_their_mean_size": 12.0}, "PBEsol against r²SCAN+rVV10": {"on_each_member's_sign": {"agree": 6, "disagree": 0}, "on_each_pair's_order": {"agree": 13, "disagree": 0, "too_close_to_tell": 2}, "mean_difference": -109.0, "mean_absolute_difference_as_percent_of_the_mean_size": 18.4, "mean_absolute_difference_in_changes_between_members_as_percent_of_their_mean_size": 12.3}, "LDA against r²SCAN+rVV10": {"on_each_member's_sign": {"agree": 6, "disagree": 0}, "on_each_pair's_order": {"agree": 14, "disagree": 0, "too_close_to_tell": 1}, "mean_difference": -46.5, "mean_absolute_difference_as_percent_of_the_mean_size": 7.8, "mean_absolute_difference_in_changes_between_members_as_percent_of_their_mean_size": 28.3}, "one-shot HSE06 against r²SCAN+rVV10": {"on_each_member's_sign": {"agree": 6, "disagree": 0}, "on_each_pair's_order": {"agree": 12, "disagree": 1, "too_close_to_tell": 2}, "mean_difference": -109.0, "mean_absolute_difference_as_percent_of_the_mean_size": 18.3, "mean_absolute_difference_in_changes_between_members_as_percent_of_their_mean_size": 10.5}, "HSE06 against r²SCAN+rVV10": {"on_each_member's_sign": {"agree": 6, "disagree": 0}, "on_each_pair's_order": {"agree": 13, "disagree": 1, "too_close_to_tell": 1}, "mean_difference": -111.0, "mean_absolute_difference_as_percent_of_the_mean_size": 18.7, "mean_absolute_difference_in_changes_between_members_as_percent_of_their_mean_size": 10.9}}}, {"quantity": "the film's gap, in eV", "methods_and_checks": ["Single points, in VASP unless another code is named, on r²SCAN+rVV10 structures that the learned potential PET-MAD searched, at 0 K with static nuclei. One-shot HSE06 is HSE06's energy and levels on r²SCAN+rVV10's orbitals, without self-consistency. The crystals' ionisation energies in HSE06, one-shot or self-consistent, against 9 from photoemission on oxides and GaN: 7% off on average (our mark is 10%), and 3 are too large in size; the changes between them are 71% off (mark 50%), and 24 of 27 go the right way. This missed our marks. A search with twice the effort, from another seed, found a lower form, by over 0.02 J/m², in 0 of 40 bare films that keep their phase. The largest gain was 0.00 J/m², or 0% of their mean surface energy. The records give the forms so found, but a film with no such start may have missed as much. One-shot gaps are wider than self-consistent ones by 10% in TiO2, 32% in CeO2, and within 5% of them in our other compounds that had both."], "members": [{"member": "at -3% biaxial strain", "note": "It has left its phase, as it was cut.", "r²SCAN+rVV10": 3.87, "one-shot HSE06": 4.95, "HSE06": 4.83}, {"member": "at -1.5% biaxial strain", "note": "It has left its phase, as it was cut.", "r²SCAN+rVV10": 4.13, "one-shot HSE06": 5.31, "HSE06": 5.2}, {"member": "at its crystal's own lattice", "note": "It has left its phase, as it was cut.", "r²SCAN+rVV10": 4.26, "one-shot HSE06": 5.45, "HSE06": 5.31}, {"member": "at +1.5% biaxial strain", "note": "It has left its phase, as it was cut.", "r²SCAN+rVV10": 4.37, "one-shot HSE06": 5.49, "HSE06": 5.34}, {"member": "at +3% biaxial strain", "note": "It has left its phase, as it was cut.", "r²SCAN+rVV10": 4.42, "one-shot HSE06": 5.47, "HSE06": 5.33}, {"member": "with its lattice free", "note": "It has left its phase, as it was cut. DFT relaxed no start in that phase.", "r²SCAN+rVV10": 4.7, "one-shot HSE06": 5.9, "HSE06": 5.81}], "agreement": {"margin": 0.05, "all methods": {"on_each_member's_sign": {"agree": 6, "disagree": 0}, "on_each_pair's_order": {"agree": 12, "disagree": 0, "too_close_to_tell": 3}}, "one-shot HSE06 against r²SCAN+rVV10": {"on_each_member's_sign": {"agree": 6, "disagree": 0}, "on_each_pair's_order": {"agree": 12, "disagree": 0, "too_close_to_tell": 3}, "mean_difference": 1.14, "mean_absolute_difference_as_percent_of_the_mean_size": 26.5, "mean_absolute_difference_in_changes_between_members_as_percent_of_their_mean_size": 22.2}, "HSE06 against r²SCAN+rVV10": {"on_each_member's_sign": {"agree": 6, "disagree": 0}, "on_each_pair's_order": {"agree": 12, "disagree": 0, "too_close_to_tell": 3}, "mean_difference": 1.01, "mean_absolute_difference_as_percent_of_the_mean_size": 23.6, "mean_absolute_difference_in_changes_between_members_as_percent_of_their_mean_size": 27.5}}}]}